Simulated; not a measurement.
{"property": "core-level binding energies and their shifts (XPS)", "surface": "bare hexagonal La₂O₃(0001)", "species": "Si2H6 (disilane), after a reaction on the surface. It is split into SiH3 (bonded to the surface's O) and SiH3 (bonded to the surface's La). Within the adsorbate 1 Si–Si bond opened. Within the slab 1 La–O bond formed.", "structure_from": "r²SCAN+rVV10 in our DFT code relaxed it, after a search with a learned potential. That search was for the whole adsorbate and met this product on the way, so other products may lie lower, and the barrier to it wasn't calculated. In that functional it lies at -1.00 eV from the clean slab and the free adsorbate.", "series": ["Core levels of the products of the adsorption of Si2H6 on bare oxides, changing the oxide"], "slab": "The slab was cut from the bulk crystal, with 2 layers of five planes, of which the lowest is held. Its back is bare and relaxed. Here its cell has 54 O, 36 La, 2 Si and 6 H in all, on 1.20 nm², which makes 0.83 of the added species per nm².", "definition": "A binding energy is the energy that takes one electron out of that atom's core shell, with the other electrons relaxed and the nuclei held, as in the main line of an X-ray photoelectron spectrum (XPS). It counts from the clean face's vacuum level, with the substrate's own lines held where they are on the clean face, as spectra are aligned in practice. A measured spectrum counts from the sample's Fermi level, and so lies several eV lower, so it's the distances between the lines here, the substrate's included, that compare with one. A shift is this line less the other, so that a positive one is a higher binding energy. Its initial-state part is the change in the depth of the shell's Kohn–Sham level without a hole, and its final-state part is the rest, which is negative where the hole is better screened. Satellites, multiplets and vibrations are left out.", "method": "Plane-wave PAW DFT in VASP 6.6.1, in r²SCAN, HSE06 and PBEsol, all on that one structure, with a cutoff of 450 eV, real-space projectors, Gaussian smearing of 0.05 eV, the Γ point, and the Coulomb kernel cut off across the vacuum. The PAW files are O, La, Si_GW and H. Each energy is the difference of two self-consistent total energies, with and without the hole (ΔSCF). The hole is spherical and has no spin, and the rest of the core is frozen. The runs have no spin. The electron leaves the slab. Our own classical correction turns the thin slab, with a hole in every cell, into a thick solid with one hole. It treats the hole as a charge in a layered dielectric (after Komsa and Pasquarello, Phys. Rev. Lett. 110, 095505, 2013), whose permittivity is the slab's own answer to a field in r²SCAN. With a hole the bands' fillings are held, with few or no empty bands, so VASP's warnings of too few bands and of their order are expected. The energy is minimised until a step gains under 3 meV, or for at most 16 steps (twice, if those still gain over 30), in PBEsol from the ground state's orbitals, and then in each other functional from the last one's. That aims at the state which grows out of the ground state, though where the hole pulls an empty level down, electrons can drift into it. Charges are Bader's, from critic2, and count the hole's own. They're only a rough guide to a shift, since a hole makes its atom's basin swell, and the border between two atoms of one element moves easily. So a species' gain of Bader electrons overstates what the hole draws from the slab, most of all where its atom is bonded to the surface. A bond here is a distance within about 0.4 Å of the sum of two covalent radii. For H that is 0.3 Å, so a line's fragment may be named without an H that bridges to the surface.", "scale": "The calculation gives only differences, so each functional is made to match one measured line of each element, which no shift depends on: Si 2p3/2 at 107.1 eV in SiH4 gas (our estimate from the 107.3 eV that Ozaki et al., 2016 give for Si 2p, which we take for the doublet's centre); O 1s at 539.9 eV in H2O gas (as given by Ozaki et al., 2016).", "known_errors": "Our lab check was on OH, water and small molecules on oxides, half of them on TiO₂. r²SCAN missed 14 measured shifts between two lines of one element in one sample by 0.30 eV on average, or 11% of their mean size (HSE06 by 0.31 eV and PBEsol by 0.29 eV), and by 1.1 at most, and had the right sign in 14 of the 14 of 0.2 eV or more. It missed 4 distances between lines of unlike elements by 0.34 eV on average, or 0.16% (HSE06 by 0.26 eV and PBEsol by 0.53 eV), and by 0.5 at most. That met our own marks. It had no case like this one, with such a species on this sort of substrate, so these values' errors may be larger. On the molecules by which we chose the PAW files, r²SCAN's shifts differed on average from those of all-electron PySCF, whose whole core relaxes, by 0.18 eV for Si (7%; 6 molecules; 0.11 eV in the final-state part alone) and 0.03 eV for O (2%; 8 molecules; 0.05 eV in the final-state part alone). In tests on a few insulators and semiconductors, a line moved by 0.03 eV on average and 0.16 at most with the holes twice as far apart, at the same coverage (21 holes, in PBEsol); by 0.03 eV on average and 0.10 at most with a thicker slab (9 holes, in PBEsol); by 0.01 eV on average and 0.08 at most with a finer k-mesh (15 holes, in PBEsol); by 0.03 eV on average and 0.13 at most with a cutoff of 600 eV and exact projectors (9 holes, in r²SCAN). Between our thin slabs of one compound, the distance of the substrate's own lines from each other varies by up to about 0.4 eV (0.7 in SrTiO₃). No shift of a surface species from a free molecule was checked against measurements, and such a one also has the error of the face's vacuum level. The lines are for this coverage, and include the field of the species in the other cells. In three PBEsol tests outside metals, a quarter of the coverage moved a line by 0.14 to 0.37 eV, or 14 to 27% of the species' change to the vacuum level. A line also depends on its structure: bonds 0.02 Å shorter moved one molecule's Hf 4f by 0.22 eV.", "not_calculated": "La's line, which charge transfer splits in two.", "substrate": {"about": "Its own lines are of a hole on one atom near the clean slab's middle, which is only 5 Å under its outermost atoms, moved by their initial-state shifts to the mean of that element's atoms there.", "doubt": "The energy of the hole in O was slow to settle, so such a line, and the shifts from it, are less sure.", "binding_energy_eV": {"O 1s": {"r²SCAN": 533.14, "HSE06": 533.09, "PBEsol": 533.43}}, "electronic_permittivity_in_the_slab's_middle_in_r²SCAN": 4.4, "change_of_the_vacuum_level_from_the_clean_face's_in_r²SCAN_eV": 0.52}, "lines": [{"line": "Si 2p3/2", "atom": "Si1", "which_is": "Si in SiH3, bonded to 3 H, and to 2 La of the surface", "atoms_like_it_with_itself": 1, "bond_lengths_ang": {"H": [1.5, 1.55, 1.55], "surface La": [3.27, 3.32]}, "height_over_the_clean_face's_outermost_heavy_atom_ang": 1.9, "doubt": "Its energy was slow to settle, as La₂O₃'s is without a hole too, and so is a little less sure.", "binding_energy_eV": {"r²SCAN": 103.72, "HSE06": 103.83, "PBEsol": 103.83}, "shifts": [{"from": "free Si2H6's Si bonded to 3 H and Si", "eV": {"r²SCAN": -2.86, "HSE06": -2.77, "PBEsol": -2.79}, "initial-state_part_in_r²SCAN_eV": -1.23, "final-state_part_in_r²SCAN_eV": -1.63}], "in_r²SCAN": {"bader_charge_without_and_with_the_hole_e": [1.34, 0.87], "species'_gain_of_bader_electrons_with_the_hole": 0.25, "correction_for_the_hole's_images_already_included_eV": 3.08}}, {"line": "Si 2p3/2", "atom": "Si2", "which_is": "Si in SiH3, bonded to 3 H, and to O of the surface", "atoms_like_it_with_itself": 1, "bond_lengths_ang": {"H": [1.49, 1.49, 1.5], "surface O": [1.64]}, "height_over_the_clean_face's_outermost_heavy_atom_ang": 2.1, "doubt": "Its energy was slow to settle, as La₂O₃'s is without a hole too, and so is a little less sure.", "binding_energy_eV": {"r²SCAN": 105.83, "HSE06": 105.91, "PBEsol": 105.71}, "shifts": [{"from": "free Si2H6's Si bonded to 3 H and Si", "eV": {"r²SCAN": -0.75, "HSE06": -0.69, "PBEsol": -0.91}, "initial-state_part_in_r²SCAN_eV": 0.21, "final-state_part_in_r²SCAN_eV": -0.96}], "in_r²SCAN": {"bader_charge_without_and_with_the_hole_e": [2.77, 2.13], "species'_gain_of_bader_electrons_with_the_hole": 0.31, "correction_for_the_hole's_images_already_included_eV": 3.14}}, {"line": "O 1s", "atom": "O3", "which_is": "surface O bonded to 3 La, and to Si of the species", "atoms_like_it_with_itself": 1, "bond_lengths_ang": {"La": [2.58, 2.59, 2.61], "species Si": [1.64]}, "height_over_the_clean_face's_outermost_heavy_atom_ang": 0.5, "doubt": "Its energy was slow to settle, as La₂O₃'s is without a hole too, and so is a little less sure.", "binding_energy_eV": {"r²SCAN": 535.45, "HSE06": 535.45, "PBEsol": 535.52}, "shifts": [{"from": "the substrate's own line", "eV": {"r²SCAN": 2.31, "HSE06": 2.36, "PBEsol": 2.09}, "initial-state_part_in_r²SCAN_eV": 1.4, "final-state_part_in_r²SCAN_eV": 0.91}], "in_r²SCAN": {"bader_charge_without_and_with_the_hole_e": [-1.58, -0.92], "correction_for_the_hole's_images_already_included_eV": 2.97}}, {"line": "O 1s", "atom": "O4", "which_is": "surface O bonded to 4 La", "atoms_like_it_with_itself": 1, "bond_lengths_ang": {"La": [2.34, 2.36, 2.38, 2.5]}, "height_over_the_clean_face's_outermost_heavy_atom_ang": -1.0, "doubt": "Its energy was slow to settle, as La₂O₃'s is without a hole too, and so is a little less sure.", "binding_energy_eV": {"r²SCAN": 532.93, "HSE06": 532.91, "PBEsol": 533.25}, "shifts": [{"from": "the substrate's own line", "eV": {"r²SCAN": -0.21, "HSE06": -0.18, "PBEsol": -0.18}, "initial-state_part_in_r²SCAN_eV": -0.25, "final-state_part_in_r²SCAN_eV": 0.04}], "in_r²SCAN": {"bader_charge_without_and_with_the_hole_e": [-1.35, -0.85], "correction_for_the_hole's_images_already_included_eV": 2.79}}], "agreement_of_the_functionals": {"shifts_whose_sign_they_agree_on": 4, "shifts_whose_sign_they_disagree_on": 0, "their_mean_span": "0.15 eV, or 10% of the shifts' mean size"}, "clean_face's_top_atoms'_binding_energies_in_r²SCAN_eV": ["O bonded to 3 La, 0.0 Å deep: 533.11", "O bonded to 6 La, 2.1 Å deep: 532.89"], "structure": {"about": "In Å, with z along the outward normal. The atoms with lines are numbered, and the rest of the species and the slab's nearest atoms follow.", "cell_ang": [[11.786, 0.0, 0.0], [-5.893, 10.207, 0.0], [0.0, 0.0, 24.0]], "atoms": ["Si1 0.00 0.00 0.00", "Si2 1.67 3.43 0.22", "O3 1.73 3.23 -1.40", "O4 -0.22 -0.24 -2.89", "H 1.89 4.90 0.47", "H 0.35 3.07 0.80", "H 2.76 2.67 0.89", "H -1.39 0.45 -0.51", "H -0.35 -0.15 1.46", "H -0.20 -1.47 -0.44", "La -0.29 2.07 -2.52", "La -2.24 -1.39 -2.43", "La 1.82 -1.37 -2.42", "La -0.23 -0.21 -5.39", "La 1.76 5.57 -2.50", "La 3.78 2.00 -2.44", "O -2.41 1.13 -3.99", "O -0.23 -2.84 -4.01", "O 2.03 1.21 -3.91", "O -4.16 -0.22 -1.88", "O -2.16 3.22 -1.82", "O -0.10 4.23 -3.85", "O 3.69 6.61 -1.79", "O 1.79 -3.61 -1.80", "O 3.61 4.32 -3.90", "O -0.22 6.60 -1.87"]}, "run_times": ["the ground state of a slab in VASP, in PBEsol and then r²SCAN and then HSE06, with its answer to a field (98 atoms): 3,945 s on 16 vCPUs (AMD EPYC).", "a core hole of a slab in VASP, in PBEsol and then r²SCAN and then HSE06, 4 runs (98 atoms): 1,801 to 2,203 s each on 16 vCPUs (AMD EPYC, Intel Xeon)."]}